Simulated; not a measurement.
{"formula": "GaN", "space_group": "F-43m", "property": "the electronic and static permittivities, Born charges and optical vibrations at Γ", "method": {"name": "the dielectric response, starting from the crystal as relaxed in HSE06+D3", "program": "our DFT code", "run_in": "HSE06+D3", "as_run": ["Our DFT code calculated the response to a field and the vibrations at Γ by perturbation theory in HSE06+D3, for the relaxed crystal."], "by_quantity": ["birefringence: HSE06+D3, of the electrons alone, at long wavelengths; in size", "refractive index: HSE06+D3, of the electrons alone, at long wavelengths"], "in_general": "Perturbation theory gives the electronic permittivity and, except in most magnets, the Born charges. Where it can't take the ground state's functional, another stands in. Harmonic vibrations give the ions' part. Against measurements, r²SCAN's electronic permittivity was typically 5% off (HSE06's 2%), at worst 31% high or 66% low, and the top frequency 3%. Across 120 crystals, r²SCAN's static permittivity was typically 4% off below 20, and 21% above. Our DFT code gives the electrons' response and force constants. A repeat uses VASP. Our own scripts take slopes where runs give only forces or Berry phases, impose symmetry and sum rules, find the modes, and apply Gonze and Lee's formulas."}, "notes": ["Our DFT code calculated the response to a field and the vibrations at Γ by perturbation theory in HSE06+D3, for the relaxed crystal."], "values": {"electronic_permittivity": 5.11, "static_permittivity": 9.3, "refractive_index": 2.259, "birefringence": 0, "lowest_optical_vibration_at_Γ_in_cm⁻¹": 568, "highest_vibration_at_Γ_without_the_longitudinal_shift_in_cm⁻¹": 568, "highest_vibration_at_Γ_with_the_longitudinal_shift_in_cm⁻¹": 767}, "structure": {"cell": {"a": 4.465}, "sites": [["Ga", "4a", 0, 0, 0], ["N", "4c", 0.25, 0.25, 0.25]], "relaxed_in": "HSE06+D3", "starting_structure": "a calculated one from the Open Quantum Materials Database"}, "notes_on_the_results": {"notes": ["Electronic permittivity ε∞, with the ions held: 5.11. Well below the gap and above the vibrations, the mean gives a refractive index of 2.259.", "Born charges in e, as means over directions: Ga +2.67, N −2.67.", "Static permittivity, with the ions free and the cell held: 9.30. The ions' part comes from the vibration at 568 cm⁻¹, whose kinetic energy is 83% N and 17% Ga.", "Optical vibrations at Γ, without the longitudinal shift, in cm⁻¹: 568* (×3). Those marked * are infrared-active. With the field that a long polar wave brings, the highest frequency in any direction is 767 cm⁻¹."]}, "run_times": {"this_calculation": ["Our DFT code, HSE06+D3 DFPT Γ-point phonons with their ground state (2 atoms, 9×9×9 k-mesh): 43 s on 16 vCPUs (AMD EPYC).", "Our DFT code, HSE06 single point (2 atoms, 6×6×6 k-mesh): 10 s on 16 vCPUs (AMD EPYC).", "Our DFT code, HSE06 DFPT permittivity and Born charges with their ground state (2 atoms, 6×6×6 k-mesh, 6×6×6 k-mesh for the field's response in a reduced basis, 4×4×4 k-mesh for the exact exchange in that response): 30 s on 16 vCPUs (AMD EPYC).", "Together these used 22 vCPU-minutes."]}}